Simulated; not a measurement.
{"formula": "VSi2", "space_group": "P6_422", "property": "dilute substitutional solute", "of": {"solute": "Ru"}, "method": {"name": "r²SCAN supercell, relaxed in a fixed cell and corrected for its strain", "program": "dft", "known_error": "In pure non-magnetic metals, plain r²SCAN missed 22 measured heats of solution by 0.13 eV on average and up to 0.5, 32 changes of volume by 0.6 Å³ and up to 3.8, with transition metals' the worst, and 18 bindings with a vacancy by 0.07 eV and up to 0.2, and all three heats at saturation were 0.3 to 0.7 eV too high; no compound was checked; no magnet was checked in this functional."}, "notes": ["One atom of Ru took the place of one of V or Si in a ferromagnetic supercell of 72 atoms that repeats every 10.1 Å, and the atoms were relaxed in the fixed cell. Each of two unlike sites was calculated.", "No site between the atoms was calculated. Each relaxation kept its starting symmetry, so a lower form with less would have been missed. Zero-point motion and the entropy of vibrations are left out."], "caution": "The crystal's structure or ground state is in some doubt; see the notes after the results.", "structure": {"cell": {"a": 4.53, "c": 6.325}, "sites": [["V", "3c", 0.5, 0, 0], ["Si", "6i", 0.1626, 0.3252, 0]], "relaxed_in": "r²SCAN", "starting_structure": "a measured one from the Crystallography Open Database"}, "values": {"replaces": "V", "heat_of_solution_from_its_element_eV": -1.34, "chemical_potential_of_the_replaced_atom_for_that_heat_from_its_element_eV": -1.39, "heat_of_solution_at_saturation_eV": 0.36, "change_of_volume_Å3_per_solute_atom": -0.4}, "ground_state": {"method": "r²SCAN", "program": "dft", "energy_above_hull_meV_per_atom": 0, "magnetic_order": "ferromagnetic", "kind_of_order_is_decided_in_this_method": false}, "notes_on_the_results": {"notes": ["Its heat of solution on V is −1.34 eV, counted from hcp Ru (space group P6_3/mmc), so dissolving it gives off heat. That is for the growth of the host that favours the solute most, with a chemical potential, counted from the element at 0 K, of −1.39 eV for V, in equilibrium with elemental Si. It would be 1.39 eV on Si, in the growth that favours each. So those differences aren't site preferences. In a growth in which the host is poorest in V, the Ru prefers the site of V to that of Si by 3.03 eV. In a growth in which the host is poorest in Si, the Ru prefers the site of V to that of Si by 2.15 eV. At saturation the heat on V is 0.36 eV, with chemical potentials, counted from the elements at 0 K, of −1.11 eV for Ru and −0.80 eV for V, in equilibrium with solid RuSi₂ from the Materials Project. The higher that is, the less dissolves.", "Relaxing moves the nearest atoms: 10 Si by 0.03 Å outwards on average. By the cell's stress and the host's bulk modulus, each atom of Ru would shrink the crystal by 0.4 Å³, or 3% of a mean atom's volume. The Ru has next to no moment.", "The remaining notes are on the crystal's structure and ground state.", "The magnetic order is undecided, since the lowest states are too close to rank with confidence. DFT often gives a metal weak moments that the real one lacks, so this one's may not be real."]}, "run_times": {"this_property": ["Choice of a supercell: 2 s on 16 vCPUs (AMD EPYC).", "r²SCAN single point, 12 runs: from 62 s (9 atoms, 1,536 k-points, spin-polarised) to 3.3 min (72 atoms, 192 k-points) on 16 vCPUs (AMD EPYC), summing to 25 min.", "r²SCAN relaxation in a fixed cell, 8 runs (72 atoms, 3×3×3 k-mesh, spin-polarised): from 2.9 min (4 steps) to 6.9 min (5 steps) on 16 vCPUs, summing to 34 min.", "Together these used 16 vCPU-hours.", "Its runs, timed or not, include those on the perfect crystal, but not any shared ones behind its elements' energies and its competing phases."]}}